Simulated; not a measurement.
{"formula": "TiPtGe", "space_group": "Pnma", "property": "plasma frequency and Fermi velocity", "method": {"name": "r²SCAN", "program": "The DFT code and BoltzTraP2 26.3.1", "known_error": "In our tests on 28 metals, its plasma frequencies missed the measured ones by 13% in the median and were mostly too high, most of all in the magnets Fe and FeSn, at 1.7 and 2.6 times the measured."}, "notes": ["BoltzTraP2 interpolated the bands from 1287 irreducible k-points. The sums over the Fermi surface are at 300 K, without spin–orbit coupling. The plasma frequency is Drude's, unscreened. All electrons are taken to have one mean free path λ, which isn't calculated. Correlations that make electrons heavier are left out."], "caution": "Some of these results are doubtful; see the notes after them.", "structure": {"cell": {"a": 6.406, "b": 3.88, "c": 7.516}, "sites": [["Ti", "4c", 0.0314, 0.25, 0.1819], ["Pt", "4c", 0.1458, 0.25, 0.5648], ["Ge", "4c", 0.2451, 0.25, 0.8788]], "relaxed_in": "r²SCAN", "starting_structure": "a calculated one from the Materials Cloud three-dimensional crystals database, as copied in the data set Massive Atomic Diversity"}, "values": {"plasma_frequency_eV": 0.89, "rms_fermi_velocity_1e5_m_per_s": 2.14, "resistivity_times_mean_free_path_1e-16_ohm_m2": 140, "lowest_plasma_frequency_eV": 0.78, "highest_plasma_frequency_eV": 0.97, "resistivity_times_mean_free_path_along_best_axis_1e-16_ohm_m2": 119, "resistivity_times_mean_free_path_along_worst_axis_1e-16_ohm_m2": 174}, "ground_state": {"method": "r²SCAN", "program": "dft", "energy_above_hull_meV_per_atom": 131, "magnetic_order": "none"}, "notes_on_the_results": {"notes": ["The plasma frequency is 0.97 eV along b, 0.90 along c and 0.78 along a, with a root mean square of 0.89. On their own k-mesh, these sums have 0.10 states per eV and atom at the Fermi level.", "The resistivity times λ is 119 × 10⁻¹⁶ Ω m² along b, 138 along c and 174 along a, with a harmonic mean of 140.", "In this method it has few carriers, whose number rests on a slight overlap of the bands, so these figures are only rough.", "The remaining notes are on the crystal's structure and ground state.", "The crystal lies 131 meV per atom above another structure of this formula, one from the Materials Project in space group F-43m.", "The ground state's bands, in r²SCAN, touch or overlap only slightly, and that functional can close a real gap."]}, "run_times": {"this_property": ["r²SCAN single point with band energies, 7 runs (12 atoms, 240 k-points): from 11 s (bands at 84 k-points) to 39 s (bands at 1,287 k-points) on 16 vCPUs (AMD EPYC), summing to 2.3 min.", "BoltzTraP2, band interpolation and Boltzmann transport, 4 runs (12 atoms, 6 bands): from 4 s (84 irreducible k-points) to 12 s (1,287 irreducible k-points) on 4 vCPUs (Intel Xeon), summing to 25 s.", "Together these used 39 vCPU-minutes."]}}